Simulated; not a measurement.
{"formula": "YCo4Al", "space_group": "P-6m2", "property": "electric field gradients and quadrupole couplings", "method": {"name": "r²SCAN", "program": "dft", "known_error": "In our tests on 74 crystals, none a known magnet or with a U, 83 quadrupole couplings lay typically 10% from the measured ones, but small ones can be far off, and in four salts with nearly degenerate d orbitals Fe's Mössbauer splittings were mostly 1.6 to 3 times too large."}, "notes": ["The gradients are for atoms at rest. Vzz is the tensor's principal value of largest size. A coupling is the size of eQVzz/h, for the isotope's tabulated quadrupole moment Q (Stone, IAEA, INDC(NDS)-0833, 2021). A site's number counts its element's sites in the structure's order.", "The gradients are those of the magnetic state, whose order, uneven filling of the orbitals or slight distortion can give a site a gradient or an asymmetry that the structure's symmetry forbids. Where it makes a site's atoms differ, the largest is given. An NQR line leaves out the hyperfine field of that order, which would split it.", "The remaining notes are on the crystal's structure and ground state.", "r²SCAN puts the magnetic metals Cr, Fe and Co too low in energy beside many of their compounds, so one that has been made can seem unstable, most of all where that element is among its competing phases.", "r²SCAN can give a metal moments that are too large, or that the real one lacks, and can choose the wrong order."], "caution": "Some of these results are doubtful; see the notes after them.", "structure": {"cell": {"a": 5.041, "c": 3.885}, "sites": [["Y", "1a", 0, 0, 0], ["Co", "1c", "1/3", "2/3", 0], ["Co", "3k", 0.497, 0.503, 0.5], ["Al", "1e", "2/3", "1/3", 0]], "relaxed_in": "r²SCAN", "starting_structure": "a calculated one from the Materials Project"}, "values": {"sites": {"Y": {"Vzz_1e21_V_per_m2": 5.27, "asymmetry": 0.0}, "Co1": {"Vzz_1e21_V_per_m2": 0.94, "asymmetry": 0.0, "isotope": "59Co", "quadrupole_coupling_size_MHz": 9.54, "highest_NQR_line_MHz": 2.04}, "Co2": {"Vzz_1e21_V_per_m2": 4.78, "asymmetry": 0.29, "isotope": "59Co", "quadrupole_coupling_size_MHz": 48.5, "highest_NQR_line_MHz": 10.3}, "Al": {"Vzz_1e21_V_per_m2": -2.74, "asymmetry": 0.0, "Vzz_axis": "along c", "isotope": "27Al", "quadrupole_coupling_size_MHz": 9.72, "highest_NQR_line_MHz": 2.92}}}, "ground_state": {"method": "r²SCAN", "program": "dft", "energy_above_hull_meV_per_atom": 76, "magnetic_order": "ferromagnetic"}, "notes_on_the_results": {"notes": ["By Löwdin's projections, Al's p orbital along the axis of Vzz holds 0.97 electrons, and the two across it 0.89 each on average. These counts move charge from anions to cations, so they compare only between sites with like neighbours, and to about 0.03 electron. In our tests an imbalance of under 0.2 electron followed the gradient poorly.", "At Y, Co1 and Co2, a coarser mesh of k-points may change the gradient by up to a quarter, or by 0.04 × 10²¹ V/m² where it is small."]}, "run_times": {"this_property": ["r²SCAN single point with electric field gradients (6 atoms, 5,376 k-points, spin-polarised): 62 s on 16 vCPUs (AMD EPYC).", "r²SCAN single point with electric field gradients (6 atoms, 2,704 k-points, spin-polarised): 2.0 min on 4 vCPUs (AMD EPYC).", "r²SCAN single point (6 atoms, 1,300 k-points, spin-polarised): 75 s on 4 vCPUs (AMD EPYC).", "Together these used 30 vCPU-minutes."]}}